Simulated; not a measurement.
{"formula": "In3NpBr7", "space_group": "Cm", "property": "Mössbauer parameters", "of": {"nucleus": "237Np"}, "method": {"name": "r²SCAN", "program": "dft", "known_error": "In our tests its isomer shifts missed 6 measured ones by 6 mm/s on average, of a range of 92."}, "notes": ["The parameters are for atoms at rest. They are calculated with harder PAW data than usual. Velocities are for the γ ray of 59.54 keV. They are calculated without the U, on the structure and in the magnetic order that r²SCAN+U gave. The coupling is eQVzz, for the ground level's tabulated quadrupole moment Q of +3886 mb (Stone, IAEA, INDC(NDS)-0833, 2021).", "The isomer shift is against NpAl₂, from the density at the nucleus by a straight line that is fitted to the measured shifts of 6 sites. So few sites, of which only one is in a metal, make the known error itself unsure. The one of Np(VI) was missed by 16 mm/s when it was left out of the fit. We haven't compared this nucleus's calculated couplings with measured ones.", "Spin–orbit coupling is left out, which can move the gradients at and beside In and Np. In our tests it moved some heavy elements' by next to nothing, and Bi's in Bi₂Se₃ by over half.", "The gradients are those of the magnetic state, whose order, uneven filling of the orbitals or slight distortion can give a site a gradient or an asymmetry that the structure's symmetry forbids.", "The remaining notes are on the crystal's structure and ground state.", "The ground state's moments on neptunium are the spins alone, without the orbital moments that spin–orbit coupling brings. The real moments on neptunium, and their order, may be quite different, or they may vanish.", "r²SCAN+U can choose the wrong magnetic order, or give one to a crystal that really has none."], "caution": "The crystal's structure or ground state is in some doubt; see the notes after the results.", "values": {"sites": {"Np": {"isomer_shift_mm_per_s": 4, "quadrupole_coupling_mm_per_s": null}}}, "structure": {"cell": {"a": 11.463, "b": 9.544, "c": 9.234, "beta": 128.37}, "sites": [["In", "2a", 0, 0, 0], ["In", "4b", 0.0171, 0.3007, 0.423], ["Np", "2a", 0.434, 0, 0.8654], ["Br", "2a", 0.1049, 0, 0.49], ["Br", "2a", 0.2622, 0, -0.0181], ["Br", "2a", 0.6541, 0, 0.8237], ["Br", "4b", 0.1175, 0.3134, 0.1669], ["Br", "4b", 0.3669, 0.2705, 0.685]], "relaxed_in": "r²SCAN+U (U = 1 eV on Np)", "starting_structure": "a calculated one from the Alexandria database"}, "ground_state": {"method": "r²SCAN+U", "program": "dft", "energy_above_hull_meV_per_atom": 134, "magnetic_order": "antiferromagnetic"}, "notes_on_the_results": {"notes": ["At Np the calculation gives a quadrupole coupling eQVzz of +19.73 mm/s, from Vzz = +10.1 at 89° to its shortest bond (to Br) and η = 0.09, with Vzz in 10²¹ V/m².", "No quadrupole coupling is given as a value, since the f shell may be partly filled, and this calculation can't be relied on for which of its orbitals are filled.", "No hyperfine field is given, since at Np it usually comes mostly from the 5f electrons' orbital moment, which needs spin–orbit coupling.", "The remaining notes are on the crystal's structure and ground state.", "The crystal's relaxation moved far from the starting structure.", "The spins lie 7.5 Å or more apart and hardly couple, so they would be paramagnetic at all but the lowest temperatures.", "The electrons with a U may settle in several states, and this is the lowest that a search found in this cell."]}, "run_times": {"this_property": ["r²SCAN single point, 2 runs (22 atoms, spin-polarised): 3.4 min (18 k-points) and 6.2 min (60 k-points) on 16 vCPUs (Intel Xeon).", "r²SCAN single point with electric field gradients (22 atoms, 60 k-points, spin-polarised, 800 eV cutoff): 40 min on 16 vCPUs (Intel Xeon).", "Together these used 13 vCPU-hours."]}}